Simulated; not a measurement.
{"formula": "Li3Al2VO6", "space_group": "C2/m", "property": "band gap", "method": {"name": "HSE06, without phonons or spin–orbit coupling", "program": "dft", "known_error": "In our tests on seven magnetic oxides of Ti or V, HSE06's gap was 0.9 to 2.2 eV wider than the measured one."}, "notes": ["Whether the gap is direct is judged in the zone of the magnetic cell, which is twice as large as the crystal's primitive cell and folds its bands.", "Excitations within a partly filled d shell can absorb light far below this gap.", "The remaining notes are on the crystal's structure and ground state.", "r²SCAN+U can choose the wrong magnetic order, or give one to a crystal that really has none."], "values": {"band_gap_eV": 3.19, "gap_type": "direct", "least_direct_gap_eV": 3.19, "sizes_of_the_largest_moments_within_atomic_spheres_μB": {"V": 1.54}}, "structure": {"cell": {"a": 4.95, "b": 8.571, "c": 5.022, "beta": 109.15}, "sites": [["Li", "2a", 0, 0, 0], ["Li", "4g", 0, 0.3294, 0], ["Al", "4h", 0, 0.1664, 0.5], ["V", "2d", 0, 0.5, 0.5], ["O", "4i", 0.2245, 0, 0.72], ["O", "8j", 0.2467, 0.3261, 0.7181]], "relaxed_in": "r²SCAN+U (U = 1 eV on V)", "starting_structure": "a calculated one from the Materials Project"}, "ground_state": {"method": "r²SCAN+U", "program": "dft", "energy_above_hull_meV_per_atom": 21, "band_gap_eV": 1.63, "magnetic_order": "antiferromagnetic"}, "run_times": {"this_property": ["HSE06 single point with band energies (24 atoms, 45 k-points, bands at 6 k-points, spin-polarised): 24 s on 16 vCPUs (AMD EPYC)."]}}